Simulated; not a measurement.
{"material": "amorphous Zn₄₂Sn₂₇Ge₁₈Al₁₃ oxide", "nominal_atomic_percent": {"Al": 5.17, "Ge": 7.16, "O": 60.24, "Sn": 10.74, "Zn": 16.7}, "how_its_cells_were_made": "The learned potential PET-MAD-S 1.6 cooled 6 melts of about 101 atoms (starting temperature 2900 to 3800 K) at 64 to 84 K/ps, with its pressure corrected to DFT's, to 45% of their starting temperature, and then to 300 K in a few ps. VASP, in r²SCAN+rVV10 without spin, then relaxed each glass's atoms and volume at 0 K. Springs kept the hot anions from pairing. So fast a quench leaves more disorder than a real glass has, and the composition may really crystallise or unmix.", "cell": "Number 4 of 6. One cell's values scatter about the glass's.", "atoms_in_the_cell": {"Al": 6, "Ge": 7, "O": 62, "Sn": 11, "Zn": 17}, "structure": {"method": "A learned potential's quench, last relaxed in r²SCAN+rVV10 by our DFT code.", "cubic_cell_side_angstrom": 10.895, "positions_angstrom": {"Al": [[3.62, 8.65, 6.1], [1.25, 0.8, 10.1], [7.37, 1.3, 1.34], [5.68, 5.26, 0.15], [2.78, 6.94, 3.83], [4.1, 4.14, 7.64]], "Ge": [[4.83, 7.1, 8.59], [2.4, 6.58, 10.49], [8.68, 9.9, 5.07], [10.03, 7.63, 9.75], [0.01, 4.73, 5.35], [6.83, 4.28, 4.92], [2.57, 0.33, 7.08]], "O": [[6.71, 4.44, 9.92], [10.82, 8.18, 8.29], [8.68, 9.15, 3.44], [8.82, 6.41, 7.1], [2.51, 7.2, 8.83], [3.14, 10.47, 2.13], [9.12, 0.51, 7.97], [4.92, 8.59, 9.61], [1.89, 2.06, 0.27], [6.68, 0.38, 9.21], [7.0, 2.56, 5.53], [10.51, 4.16, 1.89], [0.12, 2.15, 6.69], [9.31, 6.01, 9.91], [6.29, 9.03, 1.78], [2.87, 2.37, 2.69], [6.67, 5.22, 6.37], [4.33, 7.44, 3.14], [9.32, 7.11, 1.98], [4.18, 5.85, 7.43], [2.93, 5.27, 3.42], [4.41, 6.06, 10.08], [1.52, 7.8, 2.97], [5.24, 4.22, 4.1], [1.8, 1.09, 8.44], [2.09, 0.75, 5.46], [8.1, 8.96, 6.46], [5.1, 8.22, 7.01], [1.84, 10.04, 10.42], [4.15, 9.59, 4.75], [3.32, 3.36, 6.27], [7.82, 4.72, 3.56], [8.23, 3.25, 8.17], [1.13, 3.63, 4.5], [3.11, 7.75, 0.7], [10.76, 1.64, 3.01], [5.45, 3.08, 7.89], [7.96, 2.04, 2.81], [5.79, 0.99, 2.03], [9.42, 3.75, 5.34], [0.56, 7.3, 10.86], [6.25, 6.35, 1.35], [9.06, 0.72, 5.19], [1.91, 5.04, 0.2], [8.91, 8.89, 10.26], [6.63, 6.79, 8.46], [4.6, 1.61, 4.57], [2.68, 7.29, 5.55], [7.84, 2.08, 10.76], [4.59, 4.24, 1.07], [10.63, 6.41, 4.79], [0.01, 9.56, 1.97], [4.32, 0.39, 7.37], [4.6, 2.02, 10.47], [10.44, 9.12, 5.21], [6.77, 10.38, 4.57], [6.75, 7.34, 4.44], [2.45, 9.46, 7.17], [0.76, 5.0, 6.95], [2.82, 3.83, 8.79], [10.48, 0.73, 10.58], [8.36, 10.79, 1.0]], "Sn": [[7.03, 7.26, 6.44], [8.0, 5.21, 8.5], [3.25, 3.5, 4.27], [10.46, 8.08, 3.43], [6.38, 2.4, 9.48], [6.47, 1.34, 3.93], [9.06, 2.08, 6.74], [5.67, 8.85, 3.65], [1.85, 9.16, 1.38], [8.7, 0.14, 9.83], [3.19, 3.49, 10.72]], "Zn": [[8.25, 8.87, 1.41], [7.65, 6.43, 2.75], [10.4, 5.71, 0.93], [0.38, 1.57, 4.83], [2.19, 6.23, 7.1], [4.8, 5.54, 2.66], [5.1, 8.09, 0.64], [5.32, 10.12, 8.56], [3.98, 1.2, 1.37], [3.21, 0.27, 3.93], [10.18, 0.44, 1.69], [1.05, 2.91, 2.08], [5.04, 1.89, 6.42], [10.16, 7.71, 6.53], [1.62, 8.96, 8.85], [1.45, 3.16, 7.54], [9.33, 3.36, 3.17]]}}, "density": {"method": "The volume that VASP's r²SCAN+rVV10 gave after the learned potential's quench.", "known_error": "It was 4% from the measured density (root mean square) in 45 oxide glasses and dense films.", "g_per_cm3": 5.24}, "thermal_conductivity": {"method": "Calculated by the harmonic theory of Allen and Feldman, in r²SCAN+rVV10 without spin, by our plane-wave PAW DFT code. That relaxed the cell's atoms again at its volume, to 0.003 eV/Å, and found its force constants by perturbation theory, at 500 eV and Γ. They were interpolated to 4×4×4 wavevectors, with the long-ranged forces of the Born charges. A mode's diffusivity sums its couplings to the others by the heat flux, and we gave that sum's delta function a Gaussian's standard deviation of 1 meV, which is four spacings of the lower half of the modes. The modes have Bose–Einstein statistics, and the structure is frozen at every temperature. Anharmonicity, the long free paths of sound waves, any electrons' heat and a film's interfaces are left out.", "known_error": "It usually reads low, and it failed its check on films. For about 55 bulk oxide glasses at room temperature, it gave a median 0.8 of the measured value, and 0.65 to 1.1 for eight in ten. About a quarter of those were measured as diffusivities, which we multiplied by our own heat capacities. For 19 oxide and nitride films the median was 0.8 too, but that range was 0.5 to 1.6, and it predicted the changes between one laboratory's films no better than assuming none. In–Zn and In–Ga–Zn oxides read 0.45 to 0.75, and no oxide of Hf or Zr could be checked. Other temperatures are nearly unchecked, and the cold values can be much lower still, as Si₃N₄'s was at 100 K.", "at_300_k_w_per_m_k": 0.755, "along_x_y_and_z_at_300_k_w_per_m_k": [0.744, 0.759, 0.762], "by_temperature_w_per_m_k": {"100 K": 0.438, "150 K": 0.57, "200 K": 0.655, "250 K": 0.714, "300 K": 0.755, "400 K": 0.807, "500 K": 0.836, "600 K": 0.853}}, "dielectric_response": {"method": "Perturbation theory in r²SCAN+rVV10 by our DFT code, on a shifted 2×2×2 mesh, with the ions' part from the harmonic modes at Γ. One soft mode can dominate that part in a cell.", "known_error": "These weren't themselves checked against measurements. In 356 oxide cells both constants were a median 2% above those of a method in VASP, whose static constant erred by about 25% against measured oxides. That one was 1.6 to 1.8 times too high for five of nine films with much La or Zr, and only 0.4 to 0.6 of the four highest measured constants, those of Nb₂O₅, SrTa₂O₆, LaLuO₃ and a bismuth borate.", "electronic_dielectric_constant": 3.69, "static_dielectric_constant": 13.1, "mean_born_charges_e": {"Al": 2.68, "Ge": 3.48, "O": -1.95, "Sn": 3.93, "Zn": 2.18}}, "run_times": ["r²SCAN+rVV10 relaxation, perturbation theory with a field and Allen–Feldman sums in our DFT code (103 atoms): 655 s on 16 vCPUs (AMD EPYC)."]}